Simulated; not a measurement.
{"title": "Diffusion of Sc through Ti₂N, by Ti vacancies", "series": ["Guests in Ti₂N, on the Ti site", "Sc in conducting nitrides, on a metal's site"], "method": "Plane-wave PAW DFT in our DFT code, in a neutral periodic cell of the ideal crystal, of fixed size, at 0 K, with no zero-point energy or spin–orbit coupling. The learned potential PET-MAD-S 1.6 proposed starting structures, and gives none of the values. r²SCAN relaxed them with quicker settings: a 2×2×2 k-mesh, a smearing of 0.2 eV, coarser grids, larger cores for a host's late metals, and plane waves that fade out around 390 eV. r²SCAN's energies are single points at those structures, on a 6×6×6 mesh (interpolated from a coarser one) with that cutoff at 510 eV and a search for lower electronic and magnetic states, and are extrapolated from a smearing of 0.1 eV to none. PBEsol, RPBE and optB86b-vdW gave single points on the coarse mesh, with spin only where r²SCAN has moments and with those structures stretched to each one's own lattice, and take r²SCAN's correction for the mesh.", "search": "The potential found 18 forms and tried 84 paths between them. r²SCAN then made 16 relaxations, screened the saddles that could matter by single points, and made 11 climbing-image elastic bands, from bent starts. No saddle's vibrations were calculated. The search allows one vacancy, within 5.2 Å of the guest, and at most one host atom on a wrong site, so it leaves out clusters of vacancies. This is diffusion through the perfect lattice, while in a real film grain boundaries are often much faster.", "definitions": "The migration barrier is the highest saddle of the lowest path found on which the guest can travel without end, over the defect's lowest form. The pair has to travel as a whole, so the vacancy must also get round the guest, or leave it and come back. A binding energy is positive where the two attract. The activation energies are the highest saddle over the lone guest on its site, with and without the cost of making the vacancy, and hold at low temperature while few guests are paired. But where a vacancy costs less than the binding energy, most guests on these sites are paired in equilibrium, so the one with equilibrium vacancies counts from the pair, and equals the migration barrier. Clusters aren't allowed for. A guest that prefers another sort of site has to pay that difference too. A removed host atom goes to a reservoir at either of two limits. Each is where the host meets that pure element (hexagonal close-packed Ti; N₂ gas) or, if that comes first, where the other element's vacancies cost nothing. Each method has its own limits, which are named as in r²SCAN. These are outer bounds, which ignore antisites, the host's other compounds and any that the guest would form. A relaxation volume is by how much the defect would swell the crystal at a fixed shape (which the bulk modulus also assumes), and directions are on the conventional cell's three axes.", "known_errors": "Against measurements, the main method's activation energies with equilibrium vacancies, taken at a pure element's chemical potential or midway between the two and not at these records' narrower limits, were 51% off on average (2.25 eV, and at worst 101% too high, for Mo in MoSi₂) for 10 cases in TiC, ZrC, NbC, NiAl, MoSi₂, TiSi₂, CoSi₂ and TiN, and 9 were too high. That misses our mark for the values. The other functionals erred alike. The cell's size and the search's limits explain a part. The rest, which wasn't tested, is probably that real samples are off stoichiometry, and diffuse by clusters of defects or along boundaries. So diffusion in a real film may be many decades faster. The barrier wasn't checked apart from the other terms. In tests, a final mesh 1.6 times as dense moved 9 barriers by 0.01 eV on average (0.4% of their size, and 0.03 eV at most), and 21 vacancies' formation energies by 0.03 eV on average (1.4% of their size, and 0.13 eV at most). Cells of twice the size moved 14 barriers by 0.09 eV on average (3.0% of their size, and 0.39 eV at most), and 12 vacancies' formation energies by 0.07 eV on average (2.3% of their size, and 0.29 eV at most). VASP in our DFT code's place moved 7 barriers by 0.01 eV on average (0.3% of their size, and 0.02 eV at most), and 4 vacancies' formation energies by 0.01 eV on average (0.3% of their size, and 0.02 eV at most). The search can miss a lower path or form. Of 53 routes that a test searched again, twice as hard and with other potentials, 4 ended with a saddle or a resting form over 0.1 eV lower, and 2 with one that much higher, by up to 23% of the barrier. Binding energies are less sure in proportion. The denser mesh moved 7 of them by 0.03 eV on average (9% of their size, and 0.06 eV at most), and the larger cells moved 10 by 0.04 eV (10%, and 0.14 eV at most).", "host": {"name": "Ti₂N", "structure": "anti-rutile", "space_group": "P4_2/mnm (136)", "r²SCAN lattice constants, Å": [4.935, 4.935, 3.023], "r²SCAN bulk modulus, GPa": 217, "supercell": "96 sites, at least 11.57 Å from their images", "formation energy, eV per atom": {"r²SCAN": -1.47, "PBEsol": -1.47, "RPBE": -1.18, "optB86b-vdW": -1.45}, "r²SCAN chemical potentials, in eV from the pure elements'": {"Ti-rich": {"Ti": 0.0, "N": -4.4}, "N-rich": {"Ti": -2.2, "N": 0.0}}}, "values": {"migration barrier, eV": {"r²SCAN": 2.41, "PBEsol": 2.36, "RPBE": 2.23, "optB86b-vdW": 2.27}, "vacancy's formation energy, eV": {"against pure Ti": {"r²SCAN": 3.86, "PBEsol": 4.1, "RPBE": 3.46, "optB86b-vdW": 3.94}, "Ti-rich": {"r²SCAN": 3.86, "PBEsol": 4.1, "RPBE": 3.46, "optB86b-vdW": 3.94}, "N-rich": {"r²SCAN": 1.66, "PBEsol": 1.89, "RPBE": 1.69, "optB86b-vdW": 1.76}}, "activation energy with equilibrium vacancies, eV": {"Ti-rich": {"r²SCAN": 6.19, "PBEsol": 6.38, "RPBE": 5.62, "optB86b-vdW": 6.13}, "N-rich": {"r²SCAN": 3.98, "PBEsol": 4.17, "RPBE": 3.85, "optB86b-vdW": 3.96}}, "binding energy of the lowest pair, eV": {"r²SCAN": 0.08, "PBEsol": 0.08, "RPBE": 0.08, "optB86b-vdW": 0.07}, "activation energy at a fixed concentration of vacancies, eV": {"r²SCAN": 2.33, "PBEsol": 2.28, "RPBE": 2.16, "optB86b-vdW": 2.19}, "r²SCAN binding energy of a pair 4.66 Å apart, partly with the quicker settings, eV": -0.02, "the path's highest hop that moves the guest": {"in which": "the guest moves 2.73 Å", "its top over the lowest pair, eV": {"r²SCAN": 1.7, "PBEsol": 1.63, "RPBE": 1.58, "optB86b-vdW": 1.57}}, "directions": "That barrier is for travel in all three dimensions.", "agreement": "r²SCAN, PBEsol, RPBE and optB86b-vdW put the migration barrier from 2.23 to 2.41 eV, a spread of 7% of r²SCAN's value."}, "rates": {"about": "Each is log₁₀ of a rate in s⁻¹, as ν exp(−E/kT) with that functional's energy. ν is 5.5 THz, the frequency in a sine-shaped well of the limiting hop's r²SCAN height, length and mass. That leaves out the entropy and the number of equivalent hops, which can add two or more decades, and an error of 0.1 eV is 0.75 decades at 400 °C.", "one pair's passages over the highest saddle": {"100 °C": {"r²SCAN": -19.7, "PBEsol": -19.1, "RPBE": -17.4, "optB86b-vdW": -17.9}, "400 °C": {"r²SCAN": -5.3, "PBEsol": -4.9, "RPBE": -4.0, "optB86b-vdW": -4.2}, "800 °C": {"r²SCAN": 1.4, "PBEsol": 1.7, "RPBE": 2.2, "optB86b-vdW": 2.1}}}, "the lowest form, in r²SCAN": {"form": "The guest is on a site of Ti, 0.1 Å from its centre. Empty site: Ti (2.8 Å from the guest).", "guest's nearest atoms' distances, Å": {"N": [2.11, 2.15, 2.17]}, "guest's moment, μB": 0.0, "relaxation volume, Å³": 1.5, "atoms around the guest (x y z from it, Å)": "N -1.54 -1.44 0.07; N 1.04 1.09 -1.53; N 1.03 1.10 1.55; Ti -2.45 -0.46 -1.49; Ti -0.52 -2.40 1.59; Ti 2.02 2.11 0.02; Ti 2.51 -0.35 1.53; Ti -2.51 -0.38 1.58; Ti 2.58 -0.30 -1.50; Ti -0.42 2.56 -1.50; Ti -0.43 2.57 1.55; Ti 0.01 0.08 -3.04; Ti 0.02 0.10 3.06; Ti 2.01 -2.83 -0.02"}, "the highest saddle, in r²SCAN": {"on a hop in which": "an atom of Ti moves 2.83 Å", "that atom's nearest atoms' distances, Å": {"N": [1.95, 2.26]}, "guest's nearest atoms' distances, Å": {"N": [2.1, 2.15, 2.16]}, "guest's moment, μB": 0.0, "relaxation volume, Å³": 2.5, "atoms around the guest (x y z from it, Å)": "N 1.10 0.97 1.51; N 1.11 0.94 -1.59; N -1.43 -1.62 -0.06; Ti 2.13 1.92 -0.03; Ti -0.36 2.38 -1.63; Ti -2.47 -0.67 1.46; Ti -2.42 -0.61 -1.57; Ti 0.10 -0.09 2.95; Ti -0.39 -2.58 1.45; Ti 2.58 -0.55 1.46; Ti -0.39 -2.56 -1.55; Ti 2.56 -0.54 -1.59; Ti 0.09 -0.11 -3.10; Ti -2.86 1.86 -0.07"}, "path": {"about": "Energies here are r²SCAN's with the quicker settings, over form A, which is the lowest with the final ones. These hops can be repeated without end, and each round advances the guest by 3.02 Å along [0 0 1] on average.", "forms": {"A": {"energy, eV": 0.0, "form": "The guest is on a site of Ti, 0.1 Å from its centre. Empty site: Ti (2.8 Å from the guest)."}, "B": {"energy, eV": 0.05, "form": "The guest is on a site of Ti, 0.05 Å from its centre. Empty site: Ti (4.9 Å from the guest)."}, "C": {"energy, eV": 0.0, "form": "The guest is on a site of Ti, 0.12 Å from its centre. Empty site: Ti (2.8 Å from the guest)."}, "D": {"energy, eV": 0.12, "form": "The guest is on a site of Ti, 0.03 Å from its centre. Empty site: Ti (5.0 Å from the guest)."}}, "hops": [{"from": "A", "to": "B", "in which": "an atom of Ti moves 2.83 Å", "top, eV": 2.28}, {"from": "B", "to": "A", "in which": "an atom of Ti moves 2.83 Å", "top, eV": 2.28}, {"from": "A", "to": "C", "in which": "the guest moves 2.73 Å", "top, eV": 1.68}, {"from": "C", "to": "D", "in which": "an atom of Ti moves 2.83 Å", "top, eV": 2.38}, {"from": "D", "to": "C", "in which": "an atom of Ti moves 2.83 Å", "top, eV": 2.38}, {"from": "C", "to": "A", "in which": "the guest moves 2.73 Å", "top, eV": 1.68}]}, "run_times": ["r²SCAN relaxation of the perfect supercell, in our DFT code (96 atoms): 59 s on 16 vCPUs (AMD EPYC).", "r²SCAN single points at the full cutoff, on the fine mesh with a search for lower electronic states, and on the coarse mesh, in our DFT code, 2 runs (95 to 96 atoms): 547 to 1,086 s each on 16 vCPUs (AMD EPYC, Intel Xeon).", "single points in PBEsol, RPBE, optB86b-vdW, in our DFT code, 2 runs (95 to 96 atoms): 85 to 91 s each on 8 vCPUs (AMD EPYC).", "relaxations of a reference crystal or molecule in each functional, in our DFT code, 8 runs (2 to 6 atoms): 7 to 43 s each on 8 vCPUs (AMD EPYC).", "a search for forms and paths with the learned potential PET-MAD-S 1.6, which only proposes structures (95 atoms): 853 s on 8 vCPUs (AMD EPYC).", "a stretch of the search for the lowest path, which is many r²SCAN relaxations and elastic bands, in our DFT code (95 atoms): 186 s on one H100.", "r²SCAN single points at the full cutoff, on the fine mesh with a search for lower electronic states, and on the coarse mesh, in our DFT code, 9 runs (95 to 96 atoms): 30 to 38 s each on one H100.", "single points in PBEsol, RPBE, optB86b-vdW, in our DFT code, 2 runs (95 to 96 atoms): 16 to 35 s each on one H100.", "a search for single sites' forms with the learned potential PET-MAD-S 1.6, which only proposes structures, 2 runs (95 to 96 atoms): 68 to 418 s each on 4 vCPUs (AMD EPYC).", "r²SCAN relaxations of one site, in our DFT code, 2 runs (95 to 96 atoms): 89 to 261 s each on 8 vCPUs (AMD EPYC, AMD EPYC 9755)."]}